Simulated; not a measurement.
{"formula": "AsSe6IF6", "space_group": "P2/c", "property": "refractive index and optical absorption", "method": {"name": "r²SCAN+rVV10 by independent particles, moved to HSE06's gap, without excitons, local fields, phonons or spin–orbit coupling", "program": "dft", "known_error": "In our tests on 54 crystals with direct gaps over 1.2 eV, it missed the refractive index measured below the gap by 3% on average, while Abbe numbers were about a quarter too high, and absorption near the edge was often only half the measured."}, "notes": ["Local fields would lower the index and the absorption most for light polarised perpendicular to its chains. If p, d or f levels of I form a band edge, spin–orbit coupling mixes them, which can brighten a weak or forbidden transition, though not one that parity forbids, and can shrink the spread between polarisations.", "The onsets share the error of HSE06's gap. In our tests on 150 semiconductors to which it gave 1 to 4 eV, HSE06 missed the measured gap by 0.3 eV on average, and was up to about 1 eV too narrow in ionic ones.", "Coordinates of k are in the reciprocal axes of the conventional cell.", "The remaining notes are on the crystal's structure and ground state.", "The gap of a halide in r²SCAN+rVV10 is typically 25 to 35% too narrow, by our tests."], "structure": {"cell": {"a": 8.993, "b": 6.889, "c": 11.543, "beta": 120.6}, "sites": [["As", "2a", 0, 0, 0], ["Se", "4g", 0.2277, 0.4255, 0.3794], ["Se", "4g", 0.3247, 0.2491, 0.8862], ["Se", "4g", 0.442, 0.236, 0.3843], ["I", "2f", 0.5, 0.7304, 0.25], ["F", "4g", 0.0597, 0.2185, 0.5884], ["F", "4g", 0.0641, 0.0869, 0.3909], ["F", "4g", 0.2068, 0.094, 0.1049]], "relaxed_in": "r²SCAN+rVV10", "starting_structure": "a measured one from the Crystallography Open Database"}, "values": {"refractive_index_at_long_wavelengths": 2.36, "electronic_permittivity": 5.55, "refractive_index_at_589_nm": 2.71, "refractive_index_at_589_nm_by_polarisation": {"at 47° from a": 2.36, "along b": 2.63, "at 17° from c": 3.1}, "birefringence_at_long_wavelengths": 0.335, "birefringence_at_589_nm": 0.738, "abbe_number": null, "onset_of_direct_absorption_at_1_per_μm_eV": 2.37, "onset_above_band_gap_eV": 0.07, "onset_of_direct_absorption_at_10_per_μm_eV": 2.44, "direct_absorption_at_589_nm_per_μm": 0, "efficiency_of_an_ideal_solar_cell_0.5_μm_thick_by_direct_absorption_percent": 14.5}, "ground_state": {"method": "r²SCAN+rVV10", "program": "dft", "energy_above_hull_meV_per_atom": 0, "magnetic_order": "none"}, "notes_on_the_results": {"notes": ["Every transition is moved up by 0.59 eV, which makes the least direct gap 2.37 eV, as in HSE06. The band gap in HSE06 is 2.30 eV, and without phonons nothing is absorbed between the two.", "The transition across r²SCAN+rVV10's least direct gap, at the zone-boundary point k = (0.5, 0.5, 0), is weak: its Kane energy 2|p|²/m is 0.65 eV, as a mean over polarisations. The first transition at that point whose mean Kane energy is 1 eV or more lies 0.44 eV higher. But absorption is strong just above that gap, so the transition across the least direct gap doesn't describe the edge.", "Some polarisation reaches 1 per μm at 2.37 eV, and at 2.81 eV all of them do, a spread of 0.44 eV. The first polarisation lies at 7° from c and the last at 41° from a, 86° apart.", "Up to 9 eV, the mean ε₂, smoothed by 0.1 eV, has peaks of 3.4 at 2.6 eV, 6.6 at 3.5 eV and 4.8 at 5.6 eV.", "The mean index rises by 0.2096 from 656 to 486 nm, for an Abbe number of 8.2, which doesn't count, since the crystal absorbs at or near those wavelengths.", "Sunlight (AM1.5G) offers 8.9 mA/cm² above the band gap of 2.30 eV, of which a film 500 nm thick on a mirror, with no reflection at its front, absorbs 7.9 by direct transitions. With only the radiative loss of a perfect absorber with that gap, a film's efficiency would be 14.5%."]}, "run_times": {"this_property": ["HSE06 single point with band energies (28 atoms, 18 k-points, bands at 10 k-points): 55 s on 32 vCPUs (AMD EPYC).", "r²SCAN+rVV10 single point with independent-particle optics (28 atoms, 36 k-points, 18-point k-mesh for the optics, 285 bands, k·p interpolation between the k-points): 46 s on 16 vCPUs (AMD EPYC).", "r²SCAN+rVV10 single point with independent-particle optics (28 atoms, 36 k-points, 1 k-point for the optics, 46 empty bands): 37 s on 16 vCPUs (AMD EPYC).", "Together these used 51 vCPU-minutes."]}}